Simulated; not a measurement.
{"formula": "CuFe5(PO4)6", "space_group": "R3", "property": "orbital make-up of the electronic states", "method": {"name": "r²SCAN+U (U = 3 eV on Cu and 2.5 eV on Fe), with Löwdin's projections of the states", "program": "our DFT code", "known_error": "In our tests on eleven compounds of Cr to Ni, VASP's U, which acts on other orbitals than our DFT code's, gave the d states 1 to 9 points more of the valence edge, in one made the lowest empty state another band's, and moved the d states' centre up by up to 0.4 eV and the anion's p down by up to 0.6 in the five where those were compared, while another choice of orbitals often changes a share by 10 to 60% of itself."}, "notes": ["Our DFT code projects the states on free atoms' orbitals, made orthogonal by Löwdin's method, and our own script averages over energy, so counts and shares are approximate.", "A shell's centre is the mean energy of the middle 80% of its filled states, over all its element's atoms, and its marks are the means around their 10% and 90% points. Its count includes its share of the bonds, so a formally empty shell has one too.", "What a shell has below the lowest energy that is counted, as in the 2s bands of N, O and F, is left out, so its count can be short.", "Energies are from the valence-band top, and states are counted down to −12 eV. A shell may have gaps between its marks, so its centre is a mean and needn't be a level. Weight in a distant band can pull a mark far out, and the centre too.", "The U lowers the filled states of the shell that it acts on and raises the empty ones, so these figures depend on its size.", "The shares of the highest filled and the lowest empty state are means over any states that are degenerate with them. Those within 0.3 eV can differ, since a flatter band nearby can outweigh that state.", "The rest of the states lies in shells that aren't named, such as most elements' outer s, or in no orbital, as between the atoms. Most metals' empty p shells aren't projected on, so their neighbours' counts and shares take in part of that weight.", "The remaining notes are on the crystal's structure and ground state.", "In our tests on ten oxides and oxychlorides of divalent Cu, the gap in r²SCAN with a U missed measured ones by 0.4 eV on average, and was from 1.0 too narrow to 0.4 too wide.", "r²SCAN+U can choose the wrong magnetic order, or give one to a crystal that really has none.", "Where Cu is beyond divalent, the gap and the moments can be false: r²SCAN with a U gave both to LaCuO₃, whose films are paramagnetic metals (Wang et al., arXiv:2504.07369, 2025)."], "structure": {"cell": {"a": 8.551, "c": 20.085}, "sites": [["Cu", "3a", 0, 0, 0.0021], ["Fe", "3a", 0, 0, 0.1464], ["Fe", "3a", 0, 0, 0.2922], ["Fe", "3a", 0, 0, 0.4998], ["Fe", "3a", 0, 0, 0.6462], ["Fe", "3a", 0, 0, 0.7931], ["P", "9b", -0.0008, 0.7006, 0.3955], ["P", "9b", 0.0379, 0.3701, 0.5644], ["O", "9b", 0.0054, 0.1747, 0.5746], ["O", "9b", 0.0044, 0.204, 0.9614], ["O", "9b", 0.012, 0.8355, 0.0742], ["O", "9b", 0.0095, 0.8054, 0.4577], ["O", "9b", 0.1388, 0.6776, 0.0002], ["O", "9b", 0.1454, 0.4614, 0.5026], ["O", "9b", 0.165, 0.6744, 0.385], ["O", "9b", 0.1683, 0.4855, 0.8849]], "relaxed_in": "r²SCAN+U (U = 3 eV on Cu and 2.5 eV on Fe)", "starting_structure": "a calculated one from the Alexandria database"}, "values": {"filled_shells": {"Cu 3d": {"electrons_per_atom": 8.9, "centre_eV": -4.84, "lower_mark_eV": -7.0, "upper_mark_eV": -2.2}, "Fe 3d": {"electrons_per_atom": 5.6, "centre_eV": -5.96, "lower_mark_eV": -8.0, "upper_mark_eV": -2.0}, "P 3p": {"electrons_per_atom": 1.0, "centre_eV": -5.13, "lower_mark_eV": -7.3, "upper_mark_eV": -2.3}, "O 2p": {"electrons_per_atom": 5.1, "centre_eV": -2.96, "lower_mark_eV": -7.1, "upper_mark_eV": -0.5}}, "shares_within_0.3_eV_of_the_valence_band_top_percent": {"O 2p": 92, "Fe 3d": 4, "Cu 3d": 1, "the rest": 2}, "shares_within_0.3_eV_of_the_conduction_band_bottom_percent": {"Cu 3d": 48, "O 2p": 44, "Fe 3d": 1, "P 3p": 1, "the rest": 5}, "shares_of_the_highest_filled_state_percent": {"O 2p": 99, "the rest": 1}, "shares_of_the_lowest_empty_state_percent": {"Cu 3d": 50, "O 2p": 42, "P 3p": 2, "Fe 3d": 1, "the rest": 6}, "other_spins_edge_below_the_valence_band_top_eV": 0.02, "other_spins_edge_above_the_conduction_band_bottom_eV": 0.9, "top_and_bottom_have_opposite_spins": false}, "ground_state": {"method": "r²SCAN+U", "program": "our DFT code", "energy_above_hull_meV_per_atom": 70, "magnetic_order": "ferrimagnetic"}, "run_times": {"this_property": ["Our DFT code, r²SCAN+U single point with density of states (36 atoms, 4×4×4 k-mesh, 8×8×8 k-mesh for the density of states, spin-polarised): 3.9 min on 16 vCPUs (AMD EPYC)."]}}